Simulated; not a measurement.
{"formula": "Na4Ag2AsP", "space_group": "Amm2", "property": "lattice thermal conductivity", "of": {"temperature_K": 600}, "method": {"name": "the phonons' Boltzmann equation with three-phonon, four-phonon and isotope scattering, and wave-like tunnelling between branches, on forces from r²SCAN", "program": "The DFT code, phono3py 4.13 and FourPhonon 1.3, with our own scripts for the force constants", "known_error": "In our tests near 300 K, some in PBEsol, crystals that were too anharmonic for this method or had imaginary modes came out at 0.3 to 4 times the measured value."}, "notes": ["As and P are ordered here on sites with like surroundings, over which a real sample may mix them at random. The conductivity is the ordered model's. Scattering by disorder is left out, so the disordered alloy's may be several times lower, above all where it mixes unlike masses.", "An element's sites are numbered in the order in which the structure lists them.", "Wavevectors q are in the reciprocal axes of the conventional cell."], "caution": "Some of these results are doubtful; see the notes after them.", "structure": {"cell": {"a": 5.578, "b": 8.704, "c": 7.273}, "sites": [["Na", "4d", 0, 0.1753, 0], ["Na", "4e", 0.5, 0.1766, 0.2859], ["Ag", "4c", 0.2507, 0, 0.6519], ["As", "2a", 0, 0, 0.3606], ["P", "2b", 0.5, 0, 0.9274]], "relaxed_in": "r²SCAN", "starting_structure": "a calculated one from the Open Quantum Materials Database"}, "values": {"conductivity_W_per_m_K": null}, "ground_state": {"method": "r²SCAN", "program": "dft", "energy_above_hull_meV_per_atom": 1, "magnetic_order": "none"}, "notes_on_the_results": {"notes": ["The conductivity isn't settled, since in displacements as large as thermal motion's at 600 K the cubic forces are 33.8% of the harmonic ones, and we trust force constants of the lattice at rest only up to 30%. The fitted force constants give no imaginary phonon.", "Its phonons' widths are on average 11.0% of their frequencies, where we trust this perturbation theory only up to 8%. The solution itself came to 0.74 W/(m K), as a mean over directions. That and the figures below may be far off, and count as no values. In our tests, crystals that were too anharmonic mostly came out at 0.4 to 0.9 times their measured conductivities, but CuI at 4 times. The force constants were fitted to the forces in 178 randomly displaced supercells, with Born charges found by perturbation theory with r²SCAN.", "By direction, the solution came to 0.85 W/(m K) along a, 0.65 along b and 0.71 along c.", "The heat capacity is 1.86 MJ/(m³ K). In displacements as large as classical thermal motion's, the cubic forces are 34% of the harmonic ones. The strongest bonds set that figure, which says little of a loosely held atom. Over all the modes, most of which carry little heat, the phonons' widths are on average 11.0% of their frequencies. Four-phonon collisions make 22% of the scattering of those that carry the heat.", "Half of the heat is carried by phonons below 42 cm⁻¹, and nine tenths below 122, in a spectrum that reaches 329 and whose widest gap runs from 259 to 310. Half is carried by free paths of over 5.0 nm, in modes that hold 1.1% of the heat capacity. Half is carried by phonons that are faster than 2.1 km/s, and half by those that live longer than 2.3 ps. These medians follow whichever modes still carry the heat, so more scattering can raise them.", "By frequency, in steps of 20 cm⁻¹ from zero, the shares of the heat are 12, 34, 27, 7, 6, 4, 4 and 2%, with 5% above 160. By branch, counted from the lowest at each wavevector, the first 6 carry 22, 30, 23, 3, 2 and 3%, and the other 18 together 17%.", "These are the 8 modes with the largest shares of the heat on this mesh of 1,386 wavevectors, each with its number of equivalent wavevectors, its frequency, speed and lifetime, and their joint share: branch 3 at q = (0, 0, 1/9), ×2, 21 cm⁻¹, 4.1 km/s, 14 ps, 2.7%; branch 2 at q = (1/11, 1/7, 1/9), ×8, 24 cm⁻¹, 3.0 km/s, 6.7 ps, 2.3%; branch 3 at q = (0, 1/7, 0), ×2, 22 cm⁻¹, 3.9 km/s, 12 ps, 2.2%; branch 3 at q = (1/11, 1/7, 1/9), ×8, 35 cm⁻¹, 3.9 km/s, 3.6 ps, 2.0%; branch 2 at q = (0, 0, 1/9), ×2, 14 cm⁻¹, 2.7 km/s, 24 ps, 2.0%; branch 3 at q = (0, 1/7, 1/9), ×4, 27 cm⁻¹, 3.4 km/s, 8.3 ps, 2.0%; branch 2 at q = (0, 1/7, 1/9), ×4, 20 cm⁻¹, 2.6 km/s, 14 ps, 1.9%; branch 2 at q = (1/11, 0, 0), ×2, 15 cm⁻¹, 2.7 km/s, 20 ps, 1.9%. The modes nearest Γ also stand for the longer waves that the mesh misses, so their shares, and those of the lowest frequencies, depend on the mesh. The four-phonon rates are sampled at random, so the lifetime and share of a mode that is scattered mostly that way can be far off.", "It would be 22% higher without four-phonon scattering, the same with one isotope of each element, and the same by relaxation times, which treat every collision as resisting the flow. Tunnelling between modes gives 31% of it, or 0.23 W/(m K), which is left out of the shares of the heat above. Our own correction for the longest sound waves, which phono3py's mesh samples poorly, gives 8% of the conductivity. In grains of 100 nm, whose walls scatter every phonon, it is 0.68 W/(m K), or 92% as much. That includes 0.23 W/(m K) of tunnelling, which was calculated again with the walls' scattering added to the modes' widths. Of the heat in those grains, tunnelling aside, half is carried below 44 cm⁻¹ and nine tenths below 128, and the lowest three branches carry 72%. With tunnelling, the conductivity within such a grain is 0.81 W/(m K) along a, 0.59 along b and 0.63 along c. Tunnelling isn't calculated again for the mean values without four-phonon scattering and with one isotope of each element, but is held at 0.23 W/(m K).", "By the fitted force constants, the lowest optical mode at Γ is 64 cm⁻¹, moving the atoms mostly along b, with 100% of its kinetic energy on Ag; and the lowest mode of the waves that double the cell, at q = (1/2, 0, 0), is 43 cm⁻¹, moving the atoms mostly along b, with 63% of its kinetic energy on Ag, 23% on As and 15% on Na (14% on Na1). A mode can be low because its atoms are heavy, so these shares needn't show which atom is held most loosely.", "At 600 K its phonons are strongly damped. Heat then also shifts their frequencies, which is left out, and can change the value by a third or more.", "A separate calculation of its harmonic spectrum, by frozen waves, found no imaginary mode at its own wavevectors.", "The remaining notes are on the crystal's structure and ground state.", "At its size, the gap in r²SCAN is typically 20 to 40% too narrow, by our tests, and can be under half the real one."]}, "run_times": {"this_property": ["Drawing of randomly displaced supercells: 1 s on 4 vCPUs (Intel Xeon).", "r²SCAN single point, 60 runs: from 7 s (40 atoms, 9 k-points) to 36 s (40 atoms, 16 k-points) on 16 vCPUs (Intel Xeon), summing to 17 min.", "r²SCAN single point, 122 runs: from 12 s (24 atoms, 2×2×2 k-mesh) to 69 s (32 atoms, 12 k-points) on 4 vCPUs (Intel Xeon), summing to 65 min.", "r²SCAN DFPT permittivity and Born charges with their ground state (8 atoms, 144 k-points, 480-point k-mesh for the density and further k-points of its own for the field's response): 48 s on 16 vCPUs (Intel Xeon).", "phono3py and FourPhonon, phonon Boltzmann transport with three-phonon scattering and randomly sampled four-phonon processes, after a fit of force constants to given forces (8 atoms, 1,386 three-phonon q-points): 4.0 min on 16 vCPUs (AMD EPYC).", "Together these used 10 vCPU-hours."]}}